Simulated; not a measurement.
{"material": "KNbO₃/K₀.₅Ag₀.₅Nb₀.₂₅Sb₀.₇₅O₃ on K₀.₅Ag₀.₅Nb₀.₂₅Sb₀.₇₅O₃(001)", "family": "junctions of perovskite oxides", "design": {"substrate": "K0.5Ag0.5Nb0.25Sb0.75O3", "face": "001", "first": "KNbO3", "second": "K0.5Ag0.5Nb0.25Sb0.75O3"}, "junction": "KNbO₃/K₀.₅Ag₀.₅Nb₀.₂₅Sb₀.₇₅O₃ on K₀.₅Ag₀.₅Nb₀.₂₅Sb₀.₇₅O₃(001)", "structure": "perovskite", "substrate": "K₀.₅Ag₀.₅Nb₀.₂₅Sb₀.₇₅O₃", "face": "(001)", "method": {"program": "dft", "version": "0.2.0 for most permittivities and relaxations of superlattices", "settings": "PAW at 520 eV. Each layer is relaxed in r²SCAN as a strained bulk crystal. Its band edges are those of a dielectric-dependent hybrid, which is PBE0 with its share of exact exchange set once to the inverse of the layer's electronic permittivity in r²SCAN. r²SCAN adds the shifts from a finer k-mesh and from spin–orbit coupling. The potentials at the atoms of an r²SCAN superlattice line up the two layers, whose middles are held while the interfaces relax, and the barriers are the mean of its two interfaces'."}, "check_against_measurements": {"summary": "The barrier for holes was compared with five measured junctions (Schafranek et al., 2011; Treske et al., 2015; Baniecki et al., 2017; Kim et al., 2019; Hoffmann et al., 2026), which are too few for a verdict. Two of the five are photoemission values that their authors think 0.3 and 0.4 eV too small, and two more junctions were left out since laboratories disagree. Its mean error was 0.58 eV in a value, more than the measured values' mean size of 0.34 eV, and 0.43 eV in a change between two junctions, which beats predicting no change (0.73 eV) only through one of the five. Two barriers calculated as 1.1 eV were measured as 0.16 and 0.30 eV, and one calculated as −0.54 eV as 0.15 eV. HSE06, which hadn't been chosen beforehand, did better on the same five, with 0.37 eV in a value and 0.16 eV in a change. The barrier for electrons did worse than predicting no change, with a mean error of 1.2 eV on six junctions, whose values were derived from valence offsets and gaps, or from tunnelling fits that their authors call underestimates (Kim et al., 2017 and 2019; Cho et al., 2021). Alloys and the gaps are unchecked.", "properties": {"barrier for holes": {"bar": "missed, with too few cases, an error in a change of 0.43 eV, against a bar of 0.35 and 0.73 for predicting no change, and an error in a value of 0.58 eV, against a bar of 0.17", "least_change_taken_as_resolved": "0.75 eV"}}, "failed": {"barrier for electrons": "an error in a change of 0.83 eV, against a bar of 0.13 and 0.27 for predicting no change"}}, "warnings": "An alloy is one small ordered cell, the interfaces are undoped, and the atoms don't vibrate. Whether a layer could be grown, or would relax its strain, separate or take another structure, is untested. Each bulk layer keeps a centre of inversion, so a ferroelectric is calculated unpolarised. The superlattice's free planes can polarise. In five junctions with a titanate, barring their moves in the plane changed the r²SCAN line-up by up to 0.05 eV. Relaxed in the DFT code's r²SCAN, eleven alloys' lattice constants lay from 0.1% below to 0.8% above the interpolated ones, so an alloy's strains can be out by that much. Two B cations in equal amounts are in rock-salt order, whose gap may be far from a random alloy's. The layers share an AO plane at one interface and a BO₂ plane at the other, and the barriers are the mean of the two. Those planes leave no charge even where the cations' valences differ, so any electron gas is left out.", "definitions": "The barrier for electrons is the second layer's conduction edge less the first's, and that for holes is the first's valence edge less the second's. Of the four methods, the last is the result, and the only one that the check against measurements speaks of. The substrate only sets the lattice in the plane. Strain is positive under tension, against a lattice that in an alloy is interpolated linearly between calculated ones.", "barriers_from_the_first_layer_into_the_second_eV": {"r²SCAN": {"electrons": -0.038, "holes": -0.46}, "HSE06": {"electrons": -0.096, "holes": -0.224}, "dielectric-dependent hybrid": {"electrons": -0.032, "holes": -0.064}, "that hybrid with spin–orbit coupling": {"electrons": 0.012, "holes": -0.119}}, "calculated_alignment": "between straddling and staggered, as one barrier is under 0.1 eV", "layers": [{"material": "KNbO₃", "is_an_ordered_model_of_an_alloy": false, "strains_along_the_cell_vectors_in_the_plane_percent": [-1.38, -1.38], "principal_strains_in_the_plane_percent": [-1.38, -1.38], "strain_along_the_growth_percent": 0.54, "mean_bonds_A": {"Nb–O": 1.983}, "mean_B_O_B_angles_degrees": {"in the plane": 179.9, "across the plane": 179.9}, "electronic_permittivity_r2scan": 5.67, "share_of_exact_exchange": 0.176, "orbitals_of_the_edges_r2scan": {"valence": {"O 2p": 1.0}, "conduction": {"Nb 4d": 1.0}}, "gap_eV": {"r²SCAN": 1.983, "HSE06": 2.87, "dielectric-dependent hybrid": 2.99, "that hybrid with spin–orbit coupling": 2.945}, "structure_before_relaxing_A": {"symbols": ["O", "O", "O", "O", "O", "O", "O", "O", "O", "O", "O", "O", "Nb", "Nb", "Nb", "Nb", "K", "K", "K", "K"], "cell": [[5.574, 0.0, 0.0], [0.0, 5.574, 0.0], [0.0, 0.0, 8.058915]], "positions": [[1.25415, 1.53285, -0.201501], [4.04115, 1.25415, 0.201501], [1.53285, 4.31985, -0.201501], [4.31985, 4.04115, 0.201501], [0.27866, 0.0, 2.014729], [2.50834, 2.787, 2.014729], [1.25415, 1.53285, 4.230959], [4.04115, 1.25415, 3.827956], [1.53285, 4.31985, 4.230959], [4.31985, 4.04115, 3.827956], [-0.27866, 0.0, 6.044186], [3.06566, 2.787, 6.044186], [0.0, 0.0, 0.0], [2.787, 2.787, 0.0], [0.0, 0.0, 4.029458], [2.787, 2.787, 4.029458], [2.787, 0.0, 2.014729], [0.0, 2.787, 2.014729], [2.787, 0.0, 6.044186], [0.0, 2.787, 6.044186]]}, "structure_after_relaxing_A": {"symbols": ["O", "O", "O", "O", "O", "O", "O", "O", "O", "O", "O", "O", "Nb", "Nb", "Nb", "Nb", "K", "K", "K", "K"], "cell": [[5.574, 0.0, 0.0], [0.0, 5.574, 0.0], [0.0, 0.0, 8.035135]], "positions": [[1.392372, 1.394614, 8.034291], [4.179372, 1.392386, 0.000845], [1.394628, 4.181614, 8.034291], [4.181628, 4.179386, 0.000845], [0.000935, 0.000122, 2.008784], [2.786065, 2.787122, 2.008784], [1.392372, 1.394614, 4.018413], [4.179372, 1.392386, 4.016723], [1.394628, 4.181614, 4.018413], [4.181628, 4.179386, 4.016723], [5.573065, -0.000122, 6.026352], [2.787935, 2.786878, 6.026352], [-0.0, 0.0, 0.0], [2.787, 2.787, 0.0], [-0.0, 0.0, 4.017568], [2.787, 2.787, 4.017568], [2.786974, -5.4e-05, 2.008784], [2.6e-05, 2.786946, 2.008784], [2.787026, 5.4e-05, 6.026352], [-2.6e-05, 2.787054, 6.026352]]}}, {"material": "K₀.₅Ag₀.₅Nb₀.₂₅Sb₀.₇₅O₃", "is_an_ordered_model_of_an_alloy": true, "strains_along_the_cell_vectors_in_the_plane_percent": [0.0, 0.0], "principal_strains_in_the_plane_percent": [0.0, 0.0], "strain_along_the_growth_percent": 0.1, "mean_bonds_A": {"Nb–O": 1.985, "Sb–O": 1.988}, "mean_B_O_B_angles_degrees": {"in the plane": 166.8, "across the plane": 165.3}, "electronic_permittivity_r2scan": 4.78, "share_of_exact_exchange": 0.209, "orbitals_of_the_edges_r2scan": {"valence": {"O 2p": 0.386, "Ag 4d": 0.61}, "conduction": {"O 2s": 0.193, "O 2p": 0.318, "Nb 5s": 0.024, "Nb 4d": 0.014, "Sb 5s": 0.374, "K 4s": 0.024, "Ag 5s": 0.039, "Ag 4d": 0.007}}, "gap_eV": {"r²SCAN": 1.485, "HSE06": 2.55, "dielectric-dependent hybrid": 2.893, "that hybrid with spin–orbit coupling": 2.837}, "structure_before_relaxing_A": {"symbols": ["O", "O", "O", "O", "O", "O", "O", "O", "O", "O", "O", "O", "Nb", "Sb", "Sb", "Sb", "K", "Ag", "K", "Ag"], "cell": [[5.574, 0.0, 0.0], [0.0, 5.574, 0.0], [0.0, 0.0, 7.882]], "positions": [[1.25415, 1.53285, -0.197071], [4.04115, 1.25415, 0.197071], [1.53285, 4.31985, -0.197071], [4.31985, 4.04115, 0.197071], [0.278671, 0.0, 1.9705], [2.508329, 2.787, 1.9705], [1.25415, 1.53285, 4.138071], [4.04115, 1.25415, 3.743929], [1.53285, 4.31985, 4.138071], [4.31985, 4.04115, 3.743929], [-0.278671, 0.0, 5.9115], [3.065671, 2.787, 5.9115], [0.0, 0.0, 0.0], [2.787, 2.787, 0.0], [0.0, 0.0, 3.941], [2.787, 2.787, 3.941], [2.787, 0.0, 1.9705], [0.0, 2.787, 1.9705], [2.787, 0.0, 5.9115], [0.0, 2.787, 5.9115]]}, "structure_after_relaxing_A": {"symbols": ["O", "O", "O", "O", "O", "O", "O", "O", "O", "O", "O", "O", "Nb", "Sb", "Sb", "Sb", "K", "Ag", "K", "Ag"], "cell": [[5.574, 0.0, 0.0], [0.0, 5.574, 0.0], [-0.001255, 0.000865, 7.8898]], "positions": [[1.348256, 1.446505, 7.688371], [4.128717, 1.346153, 0.048856], [1.444028, 4.228711, 7.840944], [4.224489, 4.128359, 0.201429], [0.138891, 0.147252, 1.979861], [2.499344, 2.678806, 1.978162], [1.224269, 1.568022, 4.230566], [4.013104, 1.229178, 3.890644], [1.559641, 4.345686, 3.999156], [4.348477, 4.006842, 3.659234], [5.433855, -0.146387, 5.909939], [3.073402, 2.896059, 5.911638], [0.0, -0.0, 0.0], [2.787, 2.787, 0.0], [-0.000627, 0.000432, 3.9449], [2.786373, 2.787432, 3.9449], [2.792244, -0.02893, 1.949693], [0.010018, 2.764021, 1.968087], [2.780502, 0.029794, 5.940107], [-0.011272, 2.810843, 5.921712]]}}], "superlattice": {"thicknesses_A": {"K₀.₅Ag₀.₅Nb₀.₂₅Sb₀.₇₅O₃": 21.7, "KNbO₃": 26.1}, "atoms_held": [1, 3, 6, 8, 11, 14, 17, 20, 23, 26, 29, 31, 34, 36, 39, 42, 45, 48, 51, 53, 56, 59, 63, 66, 70, 73, 76, 79, 82, 85, 89, 92, 95, 98, 102, 105, 108, 111, 115, 118], "structure_before_relaxing_A": {"symbols": ["O", "O", "O", "O", "O", "O", "O", "O", "O", "O", "O", "O", "O", "O", "O", "O", "O", "O", "O", "O", "O", "O", "O", "O", "O", "O", "O", "O", "O", "O", "O", "O", "O", "Nb", "Nb", "Nb", "Sb", "Sb", "Sb", "Sb", "Sb", "Sb", "Sb", "Sb", "K", "K", "K", "Ag", "Ag", "Ag", "K", "K", "Ag", "Ag", "Ag", "O", "O", "O", "O", "O", "O", "O", "O", "O", "O", "O", "O", "O", "O", "O", "O", "O", "O", "O", "O", "O", "O", "O", "O", "O", "O", "O", "O", "O", "O", "O", "O", "O", "O", "O", "O", "O", "O", "O", "Nb", "Nb", "Nb", "Nb", "Nb", "Nb", "Nb", "Nb", "Nb", "Nb", "Nb", "Nb", "Nb", "K", "K", "K", "K", "K", "K", "K", "K", "K", "K", "K", "K", "K"], "cell": [[5.574, 0.0, 0.0], [0.0, 5.574, 0.0], [-0.003451, 0.002379, 47.811139]], "positions": [[1.346059, 1.448019, 47.60971], [1.348256, 1.446505, 7.688371], [1.347001, 1.44737, 15.578171], [4.127462, 1.347018, 7.938656], [4.126207, 1.347883, 15.828456], [1.441831, 4.230225, 47.762283], [1.444028, 4.228711, 7.840944], [1.442773, 4.229576, 15.730744], [4.223234, 4.129224, 8.091229], [4.221979, 4.130089, 15.981029], [0.138891, 0.147252, 1.979861], [0.137636, 0.148117, 9.869661], [0.136381, 0.148982, 17.759461], [2.499344, 2.678806, 1.978162], [2.498089, 2.679671, 9.867962], [2.496834, 2.680536, 17.757762], [1.224269, 1.568022, 4.230566], [1.223014, 1.568887, 12.120366], [1.221759, 1.569752, 20.010166], [4.013104, 1.229178, 3.890644], [4.011849, 1.230043, 11.780444], [4.010594, 1.230908, 19.670244], [1.559641, 4.345686, 3.999156], [1.558386, 4.346551, 11.888956], [1.557131, 4.347416, 19.778756], [4.348477, 4.006842, 3.659234], [4.347222, 4.007707, 11.549034], [4.345967, 4.008572, 19.438834], [5.433855, 5.427613, 5.909939], [5.4326, 5.428478, 13.799739], [3.073402, 2.896059, 5.911638], [3.072147, 2.896924, 13.801438], [3.070892, 2.897789, 21.691238], [-0.0, 0.0, 0.0], [5.572745, 0.000865, 7.8898], [5.57149, 0.00173, 15.7796], [2.785745, 2.787865, 7.8898], [2.78449, 2.78873, 15.7796], [5.573373, 0.000432, 3.9449], [5.572118, 0.001297, 11.8347], [5.570863, 0.002162, 19.7245], [2.786373, 2.787432, 3.9449], [2.785118, 2.788297, 11.8347], [2.783863, 2.789162, 19.7245], [2.792244, 5.54507, 1.949693], [2.790989, 5.545935, 9.839493], [2.789734, 5.5468, 17.729293], [0.010018, 2.764021, 1.968087], [0.008763, 2.764886, 9.857887], [0.007508, 2.765751, 17.747687], [2.780502, 0.029794, 5.940107], [2.779247, 0.030659, 13.829907], [5.562728, 2.810843, 5.921712], [5.561473, 2.811708, 13.811512], [5.560218, 2.812573, 21.701312], [1.388921, 1.396993, 23.704889], [1.388921, 1.396993, 31.740024], [1.388921, 1.396993, 39.775159], [4.175921, 1.394765, 23.706578], [4.175921, 1.394765, 31.741713], [4.175921, 1.394765, 39.776848], [4.179372, 1.392386, 0.000845], [1.391177, 4.183993, 23.704889], [1.391177, 4.183993, 31.740024], [1.391177, 4.183993, 39.775159], [4.178177, 4.181765, 23.706578], [4.178177, 4.181765, 31.741713], [4.178177, 4.181765, 39.776848], [4.181628, 4.179386, 0.000845], [5.571484, 0.002501, 25.714517], [5.571484, 0.002501, 33.749652], [-0.002516, 0.002501, 41.784787], [2.782614, 2.789501, 25.714517], [2.782614, 2.789501, 33.749652], [2.782614, 2.789501, 41.784787], [1.388921, 1.396993, 27.724146], [1.388921, 1.396993, 35.759281], [1.388921, 1.396993, 43.794416], [4.175921, 1.394765, 27.722456], [4.175921, 1.394765, 35.757591], [4.175921, 1.394765, 43.792726], [1.391177, 4.183993, 27.724146], [1.391177, 4.183993, 35.759281], [1.391177, 4.183993, 43.794416], [4.178177, 4.181765, 27.722456], [4.178177, 4.181765, 35.757591], [4.178177, 4.181765, 43.792726], [5.569614, 0.002257, 21.69695], [5.569614, 0.002257, 29.732085], [5.569614, 0.002257, 37.76722], [5.569614, 5.576257, 45.802355], [2.784484, 2.789257, 29.732085], [2.784484, 2.789257, 37.76722], [2.784484, 2.789257, 45.802355], [5.570549, 0.002379, 23.705733], [5.570549, 0.002379, 31.740868], [5.570549, 0.002379, 39.776003], [2.783549, 2.789379, 23.705733], [2.783549, 2.789379, 31.740868], [2.783549, 2.789379, 39.776003], [2.787, 2.787, -0.0], [5.570549, 0.002379, 27.723301], [5.570549, 0.002379, 35.758436], [5.570549, 0.002379, 43.793571], [2.783549, 2.789379, 27.723301], [2.783549, 2.789379, 35.758436], [2.783549, 2.789379, 43.793571], [2.783523, 0.002325, 25.714517], [2.783523, 0.002325, 33.749652], [2.783523, 0.002325, 41.784787], [5.570575, 2.789325, 25.714517], [5.570575, 2.789325, 33.749652], [5.570575, 2.789325, 41.784787], [2.783575, 0.002433, 21.69695], [2.783575, 0.002433, 29.732085], [2.783575, 0.002433, 37.76722], [2.783575, 0.002433, 45.802355], [5.570523, 2.789433, 29.732085], [5.570523, 2.789433, 37.76722], [5.570523, 2.789433, 45.802355]]}, "structure_after_relaxing_A": {"symbols": ["O", "O", "O", "O", "O", "O", "O", "O", "O", "O", "O", "O", "O", "O", "O", "O", "O", "O", "O", "O", "O", "O", "O", "O", "O", "O", "O", "O", "O", "O", "O", "O", "O", "Nb", "Nb", "Nb", "Sb", "Sb", "Sb", "Sb", "Sb", "Sb", "Sb", "Sb", "K", "K", "K", "Ag", "Ag", "Ag", "K", "K", "Ag", "Ag", "Ag", "O", "O", "O", "O", "O", "O", "O", "O", "O", "O", "O", "O", "O", "O", "O", "O", "O", "O", "O", "O", "O", "O", "O", "O", "O", "O", "O", "O", "O", "O", "O", "O", "O", "O", "O", "O", "O", "O", "O", "Nb", "Nb", "Nb", "Nb", "Nb", "Nb", "Nb", "Nb", "Nb", "Nb", "Nb", "Nb", "Nb", "K", "K", "K", "K", "K", "K", "K", "K", "K", "K", "K", "K", "K"], "cell": [[5.574, 0.0, 0.0], [0.0, 5.574, 0.0], [-0.003451, 0.002379, 47.811139]], "positions": [[1.395465, 1.41025, 47.694603], [1.348256, 1.446505, 7.688371], [1.347624, 1.445754, 15.588211], [4.127462, 1.347018, 7.938656], [4.126324, 1.346691, 15.824444], [1.406741, 4.21651, 47.762974], [1.444028, 4.228711, 7.840944], [1.442757, 4.228482, 15.738791], [4.223234, 4.129224, 8.091229], [4.223077, 4.127956, 15.979967], [0.10106, 0.138852, 1.976356], [0.137636, 0.148117, 9.869661], [0.115145, 0.145004, 17.766177], [2.62311, 2.716829, 1.982123], [2.498089, 2.679671, 9.867962], [2.518773, 2.679266, 17.761744], [1.210559, 1.5826, 4.195362], [1.223014, 1.568887, 12.120366], [1.18677, 1.592681, 19.988594], [4.000007, 1.209093, 3.907168], [4.011849, 1.230043, 11.780444], [3.987165, 1.213803, 19.714052], [1.576039, 4.355679, 3.976593], [1.558386, 4.346551, 11.888956], [1.568584, 4.366141, 19.763273], [4.377188, 3.984471, 3.68558], [4.347222, 4.007707, 11.549034], [4.359372, 3.987707, 19.490528], [5.445796, 5.43083, 5.91049], [5.4326, 5.428478, 13.799739], [3.061871, 2.894948, 5.914502], [3.072147, 2.896924, 13.801438], [2.937784, 2.862895, 21.706538], [0.008013, -0.083657, -0.019294], [5.572745, 0.000865, 7.8898], [5.569397, 0.001199, 15.783874], [2.785745, 2.787865, 7.8898], [2.785049, 2.788121, 15.780986], [5.574534, -0.003365, 3.942136], [5.572118, 0.001297, 11.8347], [5.566289, 0.0016, 19.737039], [2.793428, 2.785711, 3.951137], [2.785118, 2.788297, 11.8347], [2.772335, 2.787721, 19.73137], [2.805647, 5.531522, 1.926676], [2.790989, 5.545935, 9.839493], [2.791036, 5.547137, 17.73457], [0.012716, 2.738258, 1.967199], [0.008763, 2.764886, 9.857887], [0.007166, 2.767211, 17.756774], [2.777591, 0.027388, 5.941185], [2.779247, 0.030659, 13.829907], [5.565596, 2.809254, 5.921566], [5.561473, 2.811708, 13.811512], [5.521402, 2.803912, 21.715535], [1.416739, 1.391016, 23.653436], [1.388921, 1.396993, 31.740024], [1.388339, 1.395584, 39.771193], [4.213104, 1.409076, 23.719974], [4.175921, 1.394765, 31.741713], [4.176898, 1.395152, 39.775835], [4.197898, 1.434987, -0.011314], [1.421546, 4.195076, 23.719272], [1.391177, 4.183993, 31.740024], [1.389043, 4.183011, 39.77369], [4.190362, 4.184316, 23.801023], [4.178177, 4.181765, 31.741713], [4.176201, 4.183456, 39.777996], [4.177061, 4.208841, 0.03793], [5.594662, 0.020494, 25.710027], [5.571484, 0.002501, 33.749652], [0.001837, 0.004521, 41.782561], [2.761849, 2.763783, 25.708973], [2.782614, 2.789501, 33.749652], [2.776091, 2.783882, 41.77975], [1.383163, 1.393424, 27.736411], [1.388921, 1.396993, 35.759281], [1.390126, 1.388908, 43.804166], [4.168118, 1.388905, 27.719451], [4.175921, 1.394765, 35.757591], [4.173609, 1.388795, 43.783692], [1.380575, 4.175978, 27.720504], [1.391177, 4.183993, 35.759281], [1.385899, 4.176079, 43.791899], [4.170271, 4.180785, 27.705081], [4.178177, 4.181765, 35.757591], [4.17762, 4.176464, 43.769342], [5.478832, -0.134429, 21.705025], [5.564663, -0.002289, 29.730026], [5.569614, 0.002257, 37.76722], [5.537981, 5.560706, 45.797354], [2.785805, 2.791437, 29.730127], [2.784484, 2.789257, 37.76722], [2.809816, 2.810342, 45.791778], [5.478483, -0.005916, 23.710068], [5.570549, 0.002379, 31.740868], [5.571546, 0.000246, 39.77043], [2.701747, 2.794933, 23.698478], [2.783549, 2.789379, 31.740868], [2.783793, 2.786718, 39.777915], [2.778294, 2.695541, -0.010503], [5.573812, 0.007626, 27.722019], [5.570549, 0.002379, 35.758436], [5.569593, 0.00205, 43.781842], [2.784179, 2.792165, 27.717025], [2.783549, 2.789379, 35.758436], [2.785619, 2.79105, 43.794353], [2.763658, 0.003795, 25.720992], [2.783523, 0.002325, 33.749652], [2.783155, 0.000902, 41.78005], [5.552079, 2.787313, 25.714653], [5.570575, 2.789325, 33.749652], [5.570382, 2.787704, 41.7803], [2.746097, 0.026058, 21.758675], [2.783117, 0.002245, 29.73088], [2.783575, 0.002433, 37.76722], [2.785668, -0.016968, 45.782008], [5.569469, 2.789863, 29.730721], [5.570523, 2.789433, 37.76722], [5.568615, 2.770872, 45.789237]]}}, "run_times": ["r²SCAN relaxation of a strained layer in the DFT code, 4 runs (20 atoms): 18 to 37 s each on 16 vCPUs (AMD EPYC, Intel Xeon).", "r²SCAN bands and permittivity of a strained layer in the DFT code, 2 runs (20 atoms): 80 to 190 s each on 16 vCPUs (AMD EPYC, Intel Xeon).", "r²SCAN, HSE06, dielectric-dependent hybrid and spin–orbit levels of a strained layer in the DFT code, 2 runs (20 atoms): 86 to 292 s each on 16 vCPUs (AMD EPYC, Intel Xeon).", "r²SCAN relaxation of the superlattice (120 atoms): 403 s on 16 vCPUs (Intel Xeon)."]}